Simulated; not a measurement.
{"what": "the As 3d XPS line at a defect", "defect": "a dangling bond on As, backed by one Al, one Ga and one In", "place": "0.8 Å into the In₀.₅Ga₀.₅As from interface 2, the lower As-terminated (001) face of In₀.₅Ga₀.₅As under Al₂O₃", "stack": "Al₂O₃ on As-terminated In₀.₅Ga₀.₅As(001)", "series": ["XPS lines: the dangling bonds of one stack, in a stack of Al₂O₃ on As-terminated In₀.₅Ga₀.₅As(001)"], "model": "The clean cell has 247 atoms and is 11.8 × 11.7 Å in the plane. It repeats 20 Å of In₀.₅Ga₀.₅As and 12 Å of amorphous Al₂O₃, with no vacuum. The cell is a periodic stack of 20 Å of In₀.₅Ga₀.₅As(001), at its own r²SCAN lattice in the plane, and 12 Å of amorphous Al₂O₃, of about 3.2 g/cm³. The alloy is ordered, with In and Ga in alternate planes that are normal to the interface. The channel's two faces have 13 As–Al and 4 As–H bonds, and 4 As–As between their own atoms. The film has just enough oxygen to close every shell. The learned potentials NEP89 and PET-MAD melted the film and cooled it over about 110 ps, with restraints that kept the faces' chosen bonds, the layers and a small dipole, and kept it from crystallising. It was chosen from several such quenches for a clean gap and a weak field in the channel, in r²SCAN. r²SCAN made and undid 12 defects in it, to let it settle, and relaxed its atoms and its period. A real interface has many local structures, and this is only one model. Its faces' As was allowed to bond to the film's metal but not to O, which sets a large dipole. Seven As atoms there are threefold. In HSE06 the film's bands, and probably its defects' levels with them, lie 1.7 eV lower against the channel than on a cation-terminated (001) face, and the barrier for electrons is 1.1 eV in place of 2.8. Measured barriers are nearer the latter.", "method": "XPS binding energies by ΔSCF in VASP 6.6.1, with plane waves to 420 eV and PAW potentials, in the screened hybrid HSE06, the meta-GGA r²SCAN and the GGA PBEsol, each self-consistent. A binding energy is the total energy with one core electron taken from one atom, less the ground state's, with the atoms held. The valence electrons relax about the hole. The hole is spherical and has no spin, and the other core electrons are frozen, so there are no multiplets, spin–orbit splittings, satellites or widths. The structures were relaxed beforehand in our DFT code's HSE06. The runs have the one k-point (¼, ¼, ¼). The electron leaves the cell, and the hole's periodic images are removed by this study's own solution of Komsa and Pasquarello's model, with the layers' calculated optical permittivities. That leaves a lone hole at its nearest interface, with the thick layer on each side going on for ever, and with any layer of under 8.5 Å between them as it is. No layer has free carriers. The defect has the lowest form that a search found near its site, from starts that were built by rule or proposed by learned potentials. It's named as it was built, and its bonds show what it became. Only a few of the added and near atoms have a hole. Most near ones were picked for a bond to an added atom or for the largest change of their potential in our DFT code, so they aren't typical. Each charge has the spin that a search for lower electronic states found in our DFT code, and keeps it with the hole. Of the charges that stayed at the defect, those given are up to three that HSE06 has lowest as the Fermi level crosses the gap of In₀.₅Ga₀.₅As, with the one at its top, and the neutral one of a bare O vacancy. None under −4 was tried, and those over +4 only for some impurities and added protons. The defect's own images are removed by that model too, with static permittivities, and its cell is lined up with the clean stack at the far atoms. The PAW files are Al_GW, As_GW, Ga_d, H, In_d and O. VASP's warning from BRMIX comes once, as a charged cell's run starts from neutral atoms' densities, and is harmless there. Where mixing didn't settle, a run went on by direct minimisation, and any error from FEXCP is that first try's.", "known_errors": "Against measurements, this study's HSE06 values (r²SCAN's at metals) were off on average by 0.32 eV (28.4%) in 55 shifts of atoms at interfaces or defects (with the right sign in 50 of the 51 of 0.3 eV or more), 0.33 eV (12.1%) in 16 shifts between layers (with the right sign in 16 of the 16 of 0.3 eV or more) and 0.42 eV (42% of a typical shift of 1 eV) in 38 lines counted from another element's or from a metal's Fermi level. Our marks are 25% with nine right signs in ten for each of the first two groups, and 0.5 eV for the third. By those, the first misses. Without GeO₂'s values, whose miss led us to change Ge's PAW file, the first group was 0.29 eV (26.6%) off, and the first misses. 49 more measured values have no calculated one. A measured peak's assignment to a bonding is itself often inferred, and some were measured on another shell, as Ga's and Ge's 3d. Of the shifts in the first two groups, As's 2 were 0.53 eV (54%) off. As a test of the frozen core, HSE06's shifts between gas molecules were set against all-electron ΔSCF in PySCF: As 3d was, in one shift, 0.16 eV (4%) too large. In r²SCAN, a cell of twice the area moved six shifts in three clean stacks by up to 0.04 eV (4% of a shift of 1 eV), and a 4 × 4 mesh of k-points by up to 0.01. A shift between two layers includes this model's interface dipole. Its error can only be judged from the band offsets, which have the functional's own error too. In our DFT code's HSE06 its barrier for holes from In₀.₅Ga₀.₅As into amorphous Al₂O₃, as a mean over its interfaces, is 1.17 eV (44%) over one laboratory's measurement. Over this study's defects the size checks average 0.02, 0.03 and 0.07 eV at charges 0, ±1 and ±2 (about 9, 3 and 6% of the initial-state changes), though far-reaching forms have none. At ±3 and ±4, where few have one, the correction for the defect's images averages 0.4 eV (25%). No higher charge has one, so those are the least sure. ", "notes": ["With the defect in charge +1, the defect has rebonded, and left the site at which it was built; As1 lies 1.5 Å from its own site in the clean stack."], "conventions": "A shift is positive where the binding energy is higher, and counts from a layer's mean line in the clean stack: As 3d from that of the In₀.₅Ga₀.₅As. A mean line is that of the layer's regular inner atoms, with their mean initial state and the mean screening of up to three of them. A shift's initial-state part is that of the core's Kohn–Sham level in the ground state, and its final-state part is the rest, which comes from how the hole is screened. Each binding energy is calculated as a difference from the same line in a gas. A shift uses no measured value. The valence edge of In₀.₅Ga₀.₅As is its bulk's, at the layer's middle in the clean stack, in each functional's own bands, and a crystal's includes spin–orbit coupling. Its distance from this cell's last filled level is our DFT code's, with r²SCAN's for PBEsol. A measurement from the Fermi level is higher by that level's height over the edge. An IAO charge is an atom's charge in our DFT code's intrinsic atomic orbitals, in HSE06, without the hole. Atoms keep their numbers in the clean stack. A depth counts from the plane that divides two layers, which an interface's own atoms can lie on either side of. Interface 1 is the upper As-terminated (001) face of In₀.₅Ga₀.₅As under Al₂O₃. Interface 2 is the lower As-terminated (001) face of In₀.₅Ga₀.₅As under Al₂O₃. Added atoms follow the last. A change is an atom's binding energy with the defect, less its own in the clean stack. Places in Å count from the defect's centre, with z across the layers. A size check is what a cell of twice the area, relaxed again, would add to a line's initial-state part, going by the potential at that atom in our DFT code's HSE06. The values don't include it.", "mean_lines_of_the_clean_stack": [{"line": "As 3d", "layer": "In₀.₅Ga₀.₅As", "inner_atoms": 40, "of_which_a_hole_counts_in_the_mean": 1, "shift_eV": "the zero", "As 3d binding energy from the valence edge of In₀.₅Ga₀.₅As, less that of gaseous AsH₃ from the vacuum, eV": {"HSE06": -8.48, "r²SCAN": -8.38, "PBEsol": -8.05}, "standard_deviation_of_their_initial_state_shifts_in_PBEsol_eV": 0.08, "slope_of_the_layer's_initial_state_shifts_along_z_in_PBEsol_eV_per_nm": 0.02, "part of the line that is screening by the other layers, in the continuum model, eV": 0.02}], "the_same_atoms_in_the_clean_stack": [{"atom": "As2", "place": "1.0 Å into the In₀.₅Ga₀.₅As from interface 2", "bonds_angstrom": {"H107": 1.521, "Ga12": 2.49, "Al188": 2.568, "In13": 2.792}, "iao_charge": -0.11, "As 3d shift, eV": {"HSE06": 0.81, "r²SCAN": 0.8, "PBEsol": 0.62}, "parts_of_PBEsol's_shift_eV": {"initial_state": 0.3, "final_state": 0.32}}, {"atom": "As1", "place": "1.0 Å into the In₀.₅Ga₀.₅As from interface 2", "bonds_angstrom": {"Al130": 2.428, "Ga10": 2.429, "In9": 2.611}, "bond_angles_degrees": [101, 107, 124], "iao_charge": -0.43, "As 3d shift, eV": {"HSE06": -0.68, "r²SCAN": -0.67, "PBEsol": -0.67}, "parts_of_PBEsol's_shift_eV": {"initial_state": -0.79, "final_state": 0.12}}], "with_the_defect": [{"charge": "+1", "net_spin_moment_mu_B": 0, "Fermi levels at which our DFT code's HSE06 has it lowest of the charges that stayed at the defect, in eV over the valence edge of In₀.₅Ga₀.₅As where that layer comes nearest, in a gap of 0.52 eV": [0.0, 0.44], "place": "0.9 Å into the In₀.₅Ga₀.₅As from interface 2", "new_bonds_angstrom": {"As1–As2": 2.55}, "broken_bonds_angstrom": {"As2–Al188": 2.92}, "atoms_with_a_hole": [{"atom": "As2", "which": "0.0 Å from the defect's centre", "place": "0.9 Å into the In₀.₅Ga₀.₅As from interface 2", "bonds_angstrom": {"As1": 2.546, "Ga12": 2.589, "In13": 2.761}, "bond_angles_degrees": [96, 101, 102], "iao_charge": -0.14, "As 3d shift, eV": {"HSE06": 0.88, "r²SCAN": 0.78, "PBEsol": 0.62}, "parts_of_PBEsol's_shift_eV": {"initial_state": 0.75, "final_state": -0.13}, "change_eV": {"HSE06": 0.07, "r²SCAN": -0.02, "PBEsol": -0.01}, "parts_of_PBEsol's_change_eV": {"initial_state": 0.45, "final_state": -0.46}}, {"atom": "As1", "which": "2.5 Å from the defect's centre", "place": "1.1 Å into the In₀.₅Ga₀.₅As from interface 2", "bonds_angstrom": {"Al130": 2.466, "As2": 2.546, "Ga10": 2.549, "In9": 2.755}, "iao_charge": -0.14, "As 3d shift, eV": {"HSE06": 0.7, "r²SCAN": 0.59, "PBEsol": 0.43}, "parts_of_PBEsol's_shift_eV": {"initial_state": 0.47, "final_state": -0.04}, "change_eV": {"HSE06": 1.38, "r²SCAN": 1.26, "PBEsol": 1.1}, "parts_of_PBEsol's_change_eV": {"initial_state": 1.27, "final_state": -0.17}}], "near_atoms_angstrom": {"As2": [0.0, 0.0, 0.0], "As1": [-1.62, -1.95, 0.21], "Ga12": [-0.97, 1.71, 1.68], "In13": [2.08, -0.85, 1.6], "Al188": [0.43, 1.52, -2.46], "Al115": [2.36, -0.94, -1.6], "O175": [2.17, 0.86, -2.03], "O177": [-1.34, -1.17, -2.93], "O127": [1.24, -1.98, -2.52], "O231": [-1.44, 1.91, -2.67], "Al130": [-1.53, -2.78, -2.11], "As17": [-2.2, 0.36, 3.29], "As3": [-2.92, 2.68, 0.33], "As18": [0.67, -2.45, 3.13], "O133": [0.42, 0.54, -3.99], "Al245": [-2.08, 0.37, -3.48], "Al146": [0.35, -1.26, -3.93]}, "PBEsol's initial-state changes of the near atoms' lines, with no hole, eV": {"As2 3d": 0.45, "As1 3d": 1.27, "Ga12 2p": 0.23, "In13 3d": 0.08, "Al188 2p": 0.38, "Al115 2p": 0.37, "O175 1s": 0.43, "O177 1s": 0.19, "O127 1s": 0.23, "O231 1s": 0.27, "Al130 2p": 0.34, "As17 3d": 0.15, "As3 3d": 0.21, "As18 3d": 0.05, "O133 1s": 0.16, "Al245 2p": 0.28, "Al146 2p": 0.11}}, {"charge": "−1", "net_spin_moment_mu_B": 0, "Fermi levels at which our DFT code's HSE06 has it lowest of the charges that stayed at the defect, in eV over the valence edge of In₀.₅Ga₀.₅As where that layer comes nearest, in a gap of 0.52 eV": [0.44, 0.52], "place": "0.8 Å into the In₀.₅Ga₀.₅As from interface 2", "atoms_with_a_hole": [{"atom": "As2", "which": "0.0 Å from the defect's centre", "place": "0.8 Å into the In₀.₅Ga₀.₅As from interface 2", "bonds_angstrom": {"Ga12": 2.456, "Al188": 2.509, "In13": 2.694}, "bond_angles_degrees": [95, 114, 122], "iao_charge": -0.33, "As 3d shift, eV": {"HSE06": -0.56, "r²SCAN": -0.56, "PBEsol": -0.55}, "parts_of_PBEsol's_shift_eV": {"initial_state": -0.58, "final_state": 0.03}, "change_eV": {"HSE06": -1.37, "r²SCAN": -1.37, "PBEsol": -1.17}, "parts_of_PBEsol's_change_eV": {"initial_state": -0.87, "final_state": -0.3}, "size_check_eV": -0.03}, {"atom": "As1", "which": "4.5 Å from the defect's centre", "place": "1.0 Å into the In₀.₅Ga₀.₅As from interface 2", "bonds_angstrom": {"Al130": 2.432, "Ga10": 2.436, "In9": 2.609}, "bond_angles_degrees": [100, 105, 121], "iao_charge": -0.42, "As 3d shift, eV": {"HSE06": -0.9, "r²SCAN": -0.88, "PBEsol": -0.83}, "parts_of_PBEsol's_shift_eV": {"initial_state": -0.96, "final_state": 0.13}, "change_eV": {"HSE06": -0.22, "r²SCAN": -0.21, "PBEsol": -0.16}, "parts_of_PBEsol's_change_eV": {"initial_state": -0.16, "final_state": 0.0}, "size_check_eV": 0.0}], "near_atoms_angstrom": {"As2": [0.0, 0.0, 0.0], "Ga12": [-0.93, 1.45, 1.75], "Al188": [0.52, 1.19, -2.15], "In13": [1.93, -1.04, 1.56], "O175": [2.3, 0.43, -1.98], "Al115": [2.47, -1.32, -1.48], "O177": [-1.34, -1.59, -2.66], "O231": [-1.52, 1.68, -2.57], "O127": [1.3, -2.36, -2.34], "O133": [0.33, 0.17, -3.73], "As3": [-2.97, 2.33, 0.51], "Al245": [-2.02, 0.0, -3.24], "As17": [-2.21, -0.03, 3.28], "Al146": [0.32, -1.65, -3.67], "Al130": [-1.61, -3.24, -1.88], "As18": [0.49, -2.81, 3.0], "O163": [0.69, 2.81, -2.96], "As1": [-2.77, -3.49, 0.25]}, "PBEsol's initial-state changes of the near atoms' lines, with no hole, eV": {"As2 3d": -0.87, "Ga12 2p": -0.3, "Al188 2p": -0.44, "In13 3d": -0.35, "O175 1s": -0.28, "Al115 2p": -0.14, "O177 1s": -0.28, "O231 1s": -0.36, "O127 1s": -0.22, "O133 1s": -0.17, "As3 3d": -0.2, "Al245 2p": -0.14, "As17 3d": -0.22, "Al146 2p": -0.18, "Al130 2p": -0.18, "As18 3d": -0.25, "O163 1s": -0.26}}], "agreement_of_the_functionals_on_the_changes": {"margin": 0.1, "all methods": {"on_each_atom's_sign": {"agree": 3, "disagree": 0, "too_close_to_tell": 1}, "on_each_pair's_order": {"agree": 6, "disagree": 0}}, "r²SCAN against HSE06": {"on_each_atom's_sign": {"agree": 3, "disagree": 0, "too_close_to_tell": 1}, "on_each_pair's_order": {"agree": 6, "disagree": 0}, "mean_difference": -0.05, "mean_absolute_difference_as_percent_of_the_mean_size": 7.2, "mean_absolute_difference_in_changes_between_atoms_as_percent_of_their_mean_size": 5.6}, "PBEsol against HSE06": {"on_each_atom's_sign": {"agree": 3, "disagree": 0, "too_close_to_tell": 1}, "on_each_pair's_order": {"agree": 6, "disagree": 0}, "mean_difference": -0.025, "mean_absolute_difference_as_percent_of_the_mean_size": 20.4, "mean_absolute_difference_in_changes_between_atoms_as_percent_of_their_mean_size": 18.5}}, "median minutes for one hole on 32 CPUs, with each functional starting from the last one's orbitals": {"PBEsol": 4.5, "r²SCAN": 6.2, "HSE06": 34.3}, "run_times": ["single points of the ground state in VASP, in PBEsol, then r²SCAN, then HSE06, 3 runs (246 to 247 atoms): 4,302 to 4,898 s each on 32 vCPUs (AMD EPYC).", "single points with a core hole in VASP, in PBEsol, then r²SCAN, then HSE06, 7 runs (246 to 247 atoms): 2,140 to 3,000 s each on 32 vCPUs (AMD EPYC)."]}